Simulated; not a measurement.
{"formula": "K3AmF8", "space_group": "I4/mmm", "property": "electric field gradients and quadrupole couplings", "method": {"name": "r²SCAN", "program": "dft", "known_error": "In our tests on 74 crystals, none a known magnet or with a U, 83 quadrupole couplings lay typically 10% from the measured ones, but small ones can be far off, and in four salts with nearly degenerate d orbitals Fe's Mössbauer splittings were mostly 1.6 to 3 times too large."}, "notes": ["The gradients are for atoms at rest. Vzz is the tensor's principal value of largest size. A coupling is the size of eQVzz/h, for the isotope's tabulated quadrupole moment Q (Stone, IAEA, INDC(NDS)-0833, 2021). A site's number counts its element's sites in the structure's order.", "Spin–orbit coupling is left out, which can move the gradients at and beside Am. In our tests it moved some heavy elements' by next to nothing, and Bi's in Bi₂Se₃ by over half.", "The gradients are those of the magnetic state, whose order, uneven filling of the orbitals or slight distortion can give a site a gradient or an asymmetry that the structure's symmetry forbids. Where it makes a site's atoms differ, the largest is given. An NQR line leaves out the hyperfine field of that order, which would split it.", "The remaining notes are on the crystal's structure and ground state.", "Nearly all the compounds of Am from which the hull is built are copies of like elements' compounds, so a missing competing phase is likelier than usual.", "A partly filled 5f shell has several states in r²SCAN, and a calculation can end in one that is up to 0.1 eV per atom above the lowest, with another gap and another ranking of the magnetic orders. In our tests against measurement, r²SCAN bound trivalent americium too weakly, by about 0.8 eV for each Am atom, and tetravalent by 0.4. So it can make americium divalent where it really isn't.", "r²SCAN puts the filled 5f levels of americium too high and the empty ones too low, so the real gap may be much wider than r²SCAN's, as it was by 1.5 to 2 eV in our tests of three dioxides.", "r²SCAN can choose the wrong magnetic order, or give one to a crystal that really has none."], "caution": "The crystal's structure or ground state is in some doubt; see the notes after the results.", "values": {"sites": {"K1": {"Vzz_1e21_V_per_m2": 2.11, "asymmetry": 0.0, "Vzz_axis": "along c", "isotope": "39K", "quadrupole_coupling_size_MHz": 3.07, "highest_NQR_line_MHz": 1.54}, "K2": {"Vzz_1e21_V_per_m2": -1.14, "asymmetry": 0.0, "Vzz_axis": "along c", "isotope": "39K", "quadrupole_coupling_size_MHz": 1.67, "highest_NQR_line_MHz": 0.834}, "Am": {"Vzz_1e21_V_per_m2": null}, "F": {"Vzz_1e21_V_per_m2": 9.31, "asymmetry": 0.04}}}, "structure": {"cell": {"a": 5.861, "c": 11.793}, "sites": [["K", "2a", 0, 0, 0], ["K", "4d", 0, 0.5, 0.25], ["Am", "2b", 0, 0, 0.5], ["F", "16m", 0.213, 0.213, 0.3912]], "relaxed_in": "r²SCAN", "starting_structure": "a guess, made by putting other elements into another crystal's structure, with its cell estimated from like compounds, by learned potentials and a fit to DFT's volumes"}, "ground_state": {"method": "r²SCAN", "program": "dft", "energy_above_hull_meV_per_atom": 0, "magnetic_order": "ferromagnetic", "kind_of_order_is_decided_in_this_method": false}, "notes_on_the_results": {"notes": ["In 10²¹ V/m², Vzz comes out as −28.2 (asymmetry 0.00) at Am. That isn't given as a value, since the f shell may be partly filled, and this calculation can't be relied on for which of its orbitals are filled.", "The remaining notes are on the crystal's structure and ground state.", "The ground state's moments on americium are the spins alone, without the orbital moments that spin–orbit coupling brings. The real moments on americium, and their order, may be quite different, or they may vanish.", "The magnetic order is undecided, since the lowest states are too close to rank with confidence.", "The gap depends on the order: in r²SCAN and on the same k-points, another state, with opposed spins and no net moment, has a gap that is 0.05 eV wider."]}, "run_times": {"this_property": ["r²SCAN single point with electric field gradients (12 atoms, 256 k-points, spin-polarised): 65 s on 4 vCPUs (Intel Xeon)."]}}